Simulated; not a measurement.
{"formula": "Ba2TiOF6", "space_group": "Cc", "property": "Seebeck coefficient against doping and temperature", "of": {"carriers": "electrons"}, "method": {"name": "Boltzmann equation at a constant relaxation time, on HSE06's bands with spin–orbit coupling, as our own script fitted them to its levels and r²SCAN's", "program": "The DFT code and BoltzTraP2 26.3.1"}, "notes": ["BoltzTraP2 interpolated the bands from 144 k-points that symmetry leaves distinct, and misses further points near the edges by about 1 meV.", "Each mass is that of one parabolic band with as many electrons and the same conductivity or Seebeck coefficient.", "While one sign of carrier conducts, the coefficient depends on how the relaxation time changes with energy, and not on its length. The second set of values has scattering in proportion to the density of states, which in doped crystals missed measurements by more, nearly always falling short, and sometimes had the wrong sign.", "Doping only moves the Fermi level in the static crystal's bands, which is crude at 10²¹ per cm³. Phonon drag and polarons are left out, and whether the crystal can be so doped or so heated isn't calculated.", "The remaining notes are on the crystal's structure and ground state.", "In a wide-gap oxide of Ti, V, Nb, Ta, Mo or W, the gap in r²SCAN is typically 0 to 15% below the measured edge of absorption, by our tests."], "caution": "Some of these results are doubtful; see the notes after them.", "structure": {"cell": {"a": 11.411, "b": 9.306, "c": 7.224, "beta": 126.73}, "sites": [["Ba", "4a", 0, 0.1203, 0], ["Ba", "4a", 0.2027, 0.3265, 0.655], ["Ti", "4a", 0.3767, 0.0063, 0.569], ["O", "4a", 0.3723, 0.0632, 0.7934], ["F", "4a", 0.0018, 0.1456, 0.3719], ["F", "4a", 0.0584, 0.4053, 0.1771], ["F", "4a", 0.1872, 0.0863, 0.8903], ["F", "4a", 0.2814, 0.1823, 0.3906], ["F", "4a", 0.3165, 0.4585, 0.0477], ["F", "4a", 0.4769, 0.1687, 0.209]], "relaxed_in": "r²SCAN", "starting_structure": "a measured one from the Crystallography Open Database"}, "values": {"net_doping_per_cm3": [1e+18, 1e+19, 1e+20, 1e+21], "seebeck_coefficient_microvolt_per_K": {"300 K": [-758, -560, -361, -160], "600 K": [-802, -604, -405, -205], "900 K": [-841, -643, -445, -247]}, "seebeck_coefficient_with_scattering_by_density_of_states_microvolt_per_K": {"300 K": [-755, -557, -359, -165], "600 K": [-811, -613, -414, -216], "900 K": [-872, -673, -475, -281]}, "seebeck_coefficient_by_axis_microvolt_per_K": {"best conducting": {"300 K": [-759, -560, -362, -160], "600 K": [-802, -603, -404, -204], "900 K": [-841, -642, -444, -247]}, "second": {"300 K": [-740, -542, -345, -161], "600 K": [-835, -637, -439, -246], "900 K": [-863, -664, -466, -267]}, "third": {"300 K": [-728, -530, -333, -148], "600 K": [-834, -636, -438, -248], "900 K": [-864, -666, -468, -270]}}, "conductivity_over_relaxation_time_1e18_per_ohm_m_s": {"300 K": [0.0098, 0.098, 0.98, 9.2], "600 K": [0.0071, 0.071, 0.7, 6.5], "900 K": [0.0053, 0.053, 0.53, 5.0]}, "conductivity_over_relaxation_time_by_axis_1e18_per_ohm_m_s": {"best conducting": {"300 K": [0.029, 0.29, 2.9, 27], "600 K": [0.021, 0.21, 2.1, 19], "900 K": [0.016, 0.16, 1.5, 15]}, "second": {"300 K": [0.00036, 0.0036, 0.035, 0.29], "600 K": [0.00028, 0.0028, 0.028, 0.27], "900 K": [0.00024, 0.0024, 0.024, 0.24]}, "third": {"300 K": [0.00028, 0.0028, 0.027, 0.22], "600 K": [0.00021, 0.0021, 0.021, 0.2], "900 K": [0.00018, 0.0018, 0.018, 0.18]}}, "fermi_level_above_the_conduction_band_bottom_eV": {"300 K": [-0.18, -0.12, -0.06, 0.01], "600 K": [-0.4, -0.28, -0.16, -0.03], "900 K": [-0.64, -0.46, -0.28, -0.09]}, "conductivity_mass_in_electron_masses": {"300 K": [2.9, 2.9, 2.9, 3.1], "600 K": [4.0, 4.0, 4.0, 4.3], "900 K": [5.3, 5.3, 5.3, 5.7]}, "seebeck_mass_in_electron_masses": {"300 K": [7.8, 7.8, 7.7, 6.7], "600 K": [5.5, 5.5, 5.4, 5.0], "900 K": [4.9, 4.9, 4.9, 4.8]}, "highest_power_factor_over_relaxation_time_1e10_W_per_m_K2_s": {"300 K": 24, "600 K": 28, "900 K": 30}, "doping_at_that_power_factor_per_cm3": {"300 K": 7e+20, "600 K": 1e+21, "900 K": 1e+21}, "seebeck_coefficient_at_that_power_factor_microvolt_per_K": {"300 K": -187, "600 K": -205, "900 K": -247}, "gap_of_these_bands_eV": 5.86}, "ground_state": {"method": "r²SCAN", "program": "dft", "energy_above_hull_meV_per_atom": 7, "magnetic_order": "none"}, "notes_on_the_results": {"notes": ["The bands are r²SCAN's, corrected by a fit to HSE06's own levels at 49 k-points. Near the edges the fit misses a point that is left out of it by about 17 meV, on average.", "The bands have a gap of 5.86 eV, against a gap of 4.45 eV in r²SCAN with spin–orbit coupling.", "Within 0.3 eV of their bottom, the conduction bands have minima at the zone-boundary point k = (0, 1, 0) (one valley), at the zone-boundary point k = (0, 1, 0) (one valley, 0.02 eV higher), at the zone-boundary point k = (0, 1, 0) (one valley, 0.17 eV higher) and at the zone-boundary point k = (0.5, 0.5, 0) (one valley, 0.21 eV higher). Here k is in the reciprocal axes of the conventional cell. Valleys with a barrier of under 15 meV between them count as one.", "The values without an axis are for grains of all orientations side by side. In so low a symmetry the axes are the conductivity's principal ones, which are found anew at each doping and temperature. It can conduct under 5% as well along the second and along the third as it does at best, so the coefficient there is of little use.", "The highest power factor is sought among the dopings of 10¹⁷ to 10²¹ per cm³ that give the coefficient the carriers' own sign, and leave the Fermi level within 0.5 eV of the gap. At 600 and 900 K it is still rising at one of those limits."], "on_the_method": {"known_error": "In our only tests with gaps over 1 eV in r²SCAN, on three oxides and TiCoSb, whose gaps reach 2.2 eV, it fell short of all 14 measured coefficients, typically by a third."}}, "run_times": {"this_property": ["r²SCAN+SOC single point with band energies, 5 runs (20 atoms, 32 k-points): from 19 s (bands at 7 k-points) to 68 s (bands at 52 k-points) on 16 vCPUs (AMD EPYC), summing to 4.1 min.", "Gaussian-process model of a hybrid's correction to the bands, 4 runs: 1 to 2 s each on 4 vCPUs (AMD EPYC), summing to 7 s.", "HSE06+SOC single point with band energies, 4 runs (20 atoms, 16 k-points, light settings): from 3.0 min (bands at 9 k-points) to 4.0 min (bands at 12 k-points) on 32 vCPUs (AMD EPYC), summing to 15 min.", "BoltzTraP2, band interpolation and Boltzmann transport (20 atoms, 40 bands, 144 irreducible k-points): 7 s on 4 vCPUs (AMD EPYC).", "BoltzTraP2, band interpolation and search for valleys (20 atoms, 40 bands, 144 irreducible k-points): 3 s on 4 vCPUs (AMD EPYC).", "Together these used 8.9 vCPU-hours."]}}